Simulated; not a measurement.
{"formula": "CoNi3Si8", "space_group": "Pm-3m", "property": "core-level binding energy in X-ray photoemission", "of": {"line": "Ni 2p3/2"}, "method": {"name": "HSE06 without the valence electrons' spin–orbit coupling, with a core electron lifted to the Fermi level on one atom in a supercell of 48 atoms, and the valence electrons relaxed (ΔSCF)", "program": "dft", "known_error": "In our tests without moments, this calculation in HSE06 put 15 measured lines of elements past Ti too low by 0.4 to 2.8 eV, so only differences between one element's crystals should be set against measurements."}, "notes": ["The energies are the calculation's own, with no measured line to set their scale. In the supercell, the DFT code's search for a lower state of the electrons was off. Satellites, vibrations and surfaces are left out."], "structure": {"cell": {"a": 5.351}, "sites": [["Co", "1a", 0, 0, 0], ["Ni", "3c", 0, 0.5, 0.5], ["Si", "8g", 0.2481, 0.2481, 0.2481]], "relaxed_in": "r²SCAN", "starting_structure": "an ordered model of a disordered alloy, made by putting other elements into a structure from the Materials Project or the Crystallography Open Database and relaxing it with the learned potential PET-OMat"}, "values": {"binding_energy_from_the_fermi_level_eV": 852.58, "counted_from": "the Fermi level"}, "ground_state": {"method": "r²SCAN", "program": "dft", "energy_above_hull_meV_per_atom": 0, "magnetic_order": "none"}, "notes_on_the_results": {"notes": ["The same calculation in plain r²SCAN gives 857.82 eV. Part of that difference is the core's own, and alike in all of the element's crystals.", "The energies include +0.06 eV, by which a finer search of the k-points moves their zero in the ground state's own functional."]}, "run_times": {"this_property": ["HSE06 single point (12 atoms, 128 k-points): 52 s on 16 vCPUs (AMD EPYC).", "HSE06 ΔSCF core-level binding energy from a ground state and a spin-polarised core-hole run (48 atoms, 32 k-points): 11 min on 32 vCPUs (AMD EPYC).", "r²SCAN single point (12 atoms, 128 k-points): 5 s on 4 vCPUs (AMD EPYC).", "r²SCAN ΔSCF core-level binding energy from a ground state and a spin-polarised core-hole run (48 atoms, 32 k-points): 58 s on 16 vCPUs (AMD EPYC).", "Together these used 6.5 vCPU-hours."]}}